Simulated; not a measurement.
{"formula": "KNaTe", "space_group": "Pnma", "property": "refractive index and optical absorption", "method": {"name": "r²SCAN+rVV10 by independent particles, moved to HSE06's gap, without excitons, local fields, phonons or spin–orbit coupling", "program": "dft", "known_error": "In our tests on 54 crystals with direct gaps over 1.2 eV, it missed the refractive index measured below the gap by 3% on average, while Abbe numbers were about a quarter too high, and absorption near the edge was often only half the measured."}, "notes": ["If p, d or f levels of Te form a band edge, spin–orbit coupling mixes them, which can shrink the spread between polarisations.", "The onsets share the error of HSE06's gap. In our tests on 150 semiconductors to which it gave 1 to 4 eV, HSE06 missed the measured gap by 0.3 eV on average, and was up to about 1 eV too narrow in ionic ones.", "The remaining notes are on the crystal's structure and ground state.", "The gap in r²SCAN+rVV10 is typically 20 to 30% too narrow, by our tests.", "With spin–orbit coupling a gap in r²SCAN+rVV10 is usually too narrow, so it needn't be nearer the real one than the gap without."], "caution": "Some of these results are doubtful; see the notes after them.", "structure": {"cell": {"a": 8.491, "b": 5.106, "c": 9.186}, "sites": [["K", "4c", 0.0113, 0.25, 0.1892], ["Na", "4c", 0.1473, 0.25, 0.5747], ["Te", "4c", 0.2767, 0.25, 0.8952]], "relaxed_in": "r²SCAN+rVV10", "starting_structure": "a measured one from the Crystallography Open Database"}, "values": {"refractive_index_at_long_wavelengths": 2.06, "electronic_permittivity": 4.26, "refractive_index_at_589_nm": 2.2, "refractive_index_at_589_nm_by_polarisation": {"along a": 2.19, "along b": 2.19, "along c": 2.22}, "birefringence_at_long_wavelengths": 0.019, "birefringence_at_589_nm": 0.028, "abbe_number": 9.9, "onset_of_direct_absorption_at_1_per_μm_eV": 2.98, "onset_above_band_gap_eV": 0.09, "onset_of_direct_absorption_at_10_per_μm_eV": 3.92, "direct_absorption_at_589_nm_per_μm": 0, "efficiency_of_an_ideal_solar_cell_0.5_μm_thick_by_direct_absorption_percent": 4.9}, "ground_state": {"method": "r²SCAN+rVV10", "program": "dft", "energy_above_hull_meV_per_atom": 0, "magnetic_order": "none"}, "notes_on_the_results": {"notes": ["Every transition is moved up by 0.23 eV, which makes the least direct gap 2.89 eV, as in HSE06. That is also its band gap.", "The transition across r²SCAN+rVV10's least direct gap, at Γ, is allowed: its Kane energy 2|p|²/m is 2.8 eV, as a mean over polarisations (8.5 along a, 0.00 along b and 0.00 along c). Another strong transition lies only 0.10 eV higher, and isn't counted.", "Some polarisation reaches 1 per μm at 2.91 eV, and at 3.03 eV all of them do, a spread of 0.11 eV. By axis, it is first reached at 2.91 eV along a, 3.00 eV along b and 3.03 eV along c.", "Up to 10 eV, the mean ε₂, smoothed, has a peak of 11 at 4.8 eV.", "Sunlight (AM1.5G) offers 2.5 mA/cm² above the band gap of 2.89 eV, of which a film 500 nm thick on a mirror, with no reflection at its front, absorbs 2.1. With only the radiative loss of a perfect absorber with that gap, a film's efficiency would be 4.9%.", "Spin–orbit coupling, which is left out, narrows the least direct gap by 0.22 eV, and may move the onsets by as much. The Abbe number would be lower, with the edge so near to blue light.", "The remaining notes are on the crystal's structure and ground state.", "An estimate puts this formula's other structure higher. It rests on a stored DFT result in the DFT code's r²SCAN, shifted by a fit to the scale of the DFT code's r²SCAN+rVV10. Only the shift depends on a structure that a learned potential relaxed."]}, "run_times": {"this_property": ["HSE06 single point (12 atoms, 45 k-points): 1.8 min on 16 vCPUs (AMD EPYC).", "r²SCAN+rVV10 single point with independent-particle optics, 2 runs (12 atoms, 54 k-points): 38 s (1 k-point for the optics, 29 empty bands) and 7.3 min (69 empty bands) on 4 vCPUs (Intel Xeon).", "Together these used 61 vCPU-minutes."]}}